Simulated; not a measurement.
{"formula": "Eu2H3Br", "space_group": "P-3m1", "property": "electronic permittivity and Born charges", "method": {"name": "HSE06 perturbation theory, with the ions held, on the structure from r²SCAN, in its magnetic order", "program": "dft", "known_error": "In our tests of HSE06 on 15 magnetic insulators, beside four in which it gave no value or didn't finish, the electronic permittivity was typically 6% from the measured one, and no crystal's mean error was much over 10%, except in two compounds of Eu, whose values were 20 and 51% too high."}, "notes": ["The indices and the reflectance, at normal incidence, hold well below the gap and above the vibrations, and the polarisability is by Clausius and Mossotti's relation. A single permittivity is a mean over directions, and the single index and the reflectance follow from the mean electronic permittivity. The principal indices are listed lowest first, and the birefringence is their spread.", "Tensors have x along a and y in the plane of a and b, and a Born tensor is that of the atom at its site's listed position, with a row for each direction of the field. An element's sites are numbered in the structure's order.", "The structure's stability wasn't tested in HSE06.", "The remaining notes are on the crystal's structure and ground state.", "r²SCAN can make the volume of a compound of divalent Eu 5% too small.", "r²SCAN puts europium's filled 4f states too high, so the real gap may be much wider than r²SCAN's.", "r²SCAN can choose the wrong magnetic order, or give one to a crystal that really has none."], "caution": "Some of these results are doubtful; see the notes after them.", "values": {"electronic_permittivity": 5.02, "refractive_index": 2.24, "principal_refractive_indices": [2.127, 2.296, 2.296], "birefringence": 0.169, "reflectance_below_the_gap": 0.147, "electronic_polarisability_Å3_per_formula_unit": 13.8, "electronic_permittivity_tensor": [[5.27, 0, 0], [0, 5.27, 0], [0, 0, 4.52]], "born_charges_e": [{"site": "Eu", "mean": 2.23, "tensor": [[2.35, 0, 0], [0, 2.35, 0], [0, 0, 2.0]]}, {"site": "H1", "mean": -1.18, "tensor": [[-1.36, 0, 0], [0, -1.36, 0], [0, 0, -0.82]]}, {"site": "H2", "mean": -1.0, "tensor": [[-1.09, 0, 0], [0, -1.09, 0], [0, 0, -0.82]]}, {"site": "Br", "mean": -1.28, "tensor": [[-1.16, 0, 0], [0, -1.16, 0], [0, 0, -1.53]]}]}, "structure": {"cell": {"a": 4.06, "c": 7.079}, "sites": [["Eu", "2d", "1/3", "2/3", 0.1902], ["H", "1a", 0, 0, 0], ["H", "2d", "1/3", "2/3", 0.8522], ["Br", "1b", 0, 0, 0.5]], "relaxed_in": "r²SCAN", "starting_structure": "a calculated one from the Materials Project"}, "ground_state": {"method": "r²SCAN", "program": "dft", "energy_above_hull_meV_per_atom": 0, "magnetic_order": "ferromagnetic", "kind_of_order_is_decided_in_this_method": false}, "notes_on_the_results": {"notes": ["The DFT code puts the error of ε∞ from its k-points at 0.12, or 2.4% of its mean, which is within the 5% that we allow.", "Where the gap without exact exchange is narrow or closed, as it is here, HSE06's electronic permittivity can be far off.", "The remaining notes are on the crystal's structure and ground state.", "The magnetic order is undecided, since the lowest states are too close to rank with confidence.", "The gap depends on the order: in r²SCAN and on the same k-points, another state, with opposed spins and no net moment, has a gap that is 0.27 eV wider."]}, "run_times": {"this_property": ["HSE06 single point (6 atoms, 81 k-points, spin-polarised): 10 s on 16 vCPUs (AMD EPYC).", "HSE06 DFPT permittivity and Born charges with their ground state (6 atoms, 81 k-points, 2,496-point k-mesh for the field's response in a reduced basis, 18-point k-mesh for the exact exchange in that response, spin-polarised): 20 min on 32 vCPUs (Intel Xeon).", "Together these used 11 vCPU-hours."]}}